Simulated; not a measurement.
{"formula": "Ba2SmReO6", "space_group": "Fm-3m", "property": "Bader charges", "method": {"name": "r²SCAN, with Bader's analysis of the density", "program": "our DFT code", "known_error": "In our tests on ten compounds of lanthanides with 4f in the core, our DFT code's charge on the lanthanide was 0.03 to 0.08 e higher than VASP's, and no other element's differed by more."}, "notes": ["A Bader charge is not an oxidation state: in a salt it's usually smaller, and in an alloy it also counts how the atoms share the space.", "Our own script averages the atoms' charges, and gives any maximum of the density on a bond between two like atoms of a non-metal or metalloid to those atoms.", "Electrons between the atoms, as in an electride, count as an atom's unless the density has a maximum there.", "The values leave out spin–orbit coupling.", "The remaining notes are on the crystal's structure and ground state.", "Sm is calculated as trivalent, with its 4f electrons held in the core, so their moment and levels are left out. Its PAW file is pslibrary's, regenerated with an added f projector that was set by agreement with VASP.", "Without a U, r²SCAN can turn an insulating oxide or halide with moments into a metal.", "The ground state's values with spin–orbit coupling are our DFT code's without it, plus the changes that VASP finds in r²SCAN, since our DFT code can't add it with our PAW files that hold 4f electrons in the core.", "The magnetic orders were compared without spin–orbit coupling, which is strong on Re, and can change which is lowest.", "r²SCAN can give a metal moments that are too large, or that the real one lacks, and can choose the wrong order."], "caution": "The crystal's structure or ground state is in some doubt; see the notes after the results.", "values": {"mean_charges_e": {"Ba": 1.58, "Sm": 2.11, "Re": 2.59, "O": -1.31}, "mean_basin_volumes_Å3": {"Ba": 23.3, "Sm": 14.5, "Re": 10.0, "O": 13.6}}, "structure": {"cell": {"a": 8.483}, "sites": [["Ba", "8c", 0.25, 0.25, 0.25], ["Sm", "4a", 0, 0, 0], ["Re", "4b", 0.5, 0.5, 0.5], ["O", "24e", 0.269, 0, 0]], "relaxed_in": "r²SCAN", "starting_structure": "a calculated one from the Materials Project"}, "ground_state": {"method": "r²SCAN", "program": "our DFT code", "energy_above_hull_meV_per_atom": 0, "magnetic_order_without_4f_moments": "antiferromagnetic"}, "notes_on_the_results": {"notes": ["The remaining notes are on the crystal's structure and ground state.", "The Re ions lie on a symmetry axis and, by a rough count from the net moment, may have their d level partly filled. Uniform strains that split it led to no clearly lower state, but no run started from a Jahn–Teller distortion that alternates from ion to ion. So r²SCAN could have missed a gap that needs such a distortion, or an order of the orbitals or charges."]}, "run_times": {"this_property": ["Our DFT code, r²SCAN single point with Bader charges (20 atoms, 320 k-points, spin-polarised): 31 s on 16 vCPUs (AMD EPYC)."]}}